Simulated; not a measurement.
{"formula": "CrNi14Zn", "space_group": "P4/mmm", "property": "relaxed structure and formation energy", "method": {"name": "r²SCAN", "program": "dft", "known_error": "On magnetic metals in our tests, it missed measured formation enthalpies by 0.08 eV per atom and volumes by 2% on average. Its competing phases and elements may have used any of our builds. Put on one zero, their energies agreed within 0.13 meV per atom in nine of ten, but about one magnetic run in fifty ended in another state."}, "notes": ["A learned potential took the relaxation's first steps, and DFT finished it. No distortion of lower symmetry was looked for, except any that an order of spins or orbitals brings, so the crystal may be unstable against one.", "The hull is built from a list of measured and predicted phases of these elements, in the same method. Most of those were relaxed by a learned potential and then loosely by DFT, which in a few left the potential's cell as it was.", "In our tests the cohesive energies of 22 transition metals missed by 0.4 eV per atom on average, and a compound carries its elements' errors in proportion.", "The states at the Fermi level are averaged over about 0.1 eV.", "A label such as Ni1 counts that element's sites, in the structure's order.", "The formation energy is relative to antiferromagnetic bcc Cr, ferromagnetic fcc Ni and hcp Zn.", "Our list of phases has no other structure of this formula, so none was compared.", "r²SCAN puts the magnetic metals Cr, Fe and Co too low in energy beside many of their compounds, so one that has been made can seem unstable, most of all where that element is among its competing phases. In our tests, the formation energies of CoSb, Co₂P, Zr₂Co, HfCo₂, FeGe, FeSi and Cr₃Si lay about 0.1 to 0.2 eV per atom above measured ones, but those of Pt's alloys with Cr or Fe (CrPt₃, FePt, FePt₃ and Fe₃Pt) lay about as far below.", "r²SCAN can give a metal moments that are too large, or that the real one lacks, and can choose the wrong order."], "structure": {"cell": {"a": 4.954, "c": 7.032}, "sites": [["Cr", "1a", 0, 0, 0], ["Ni", "1b", 0, 0, 0.5], ["Ni", "1d", 0.5, 0.5, 0.5], ["Ni", "2e", 0, 0.5, 0.5], ["Ni", "2f", 0, 0.5, 0], ["Ni", "8r", 0.2491, 0.2491, 0.2551], ["Zn", "1c", 0.5, 0.5, 0]], "relaxed_in": "r²SCAN", "before_relaxation": {"source": "a calculated one from the Alexandria database", "space_group": "P4/mmm", "cell": {"a": 5.011, "c": 7.048}, "sites": [["Cr", "1a", 0, 0, 0], ["Ni", "1b", 0, 0, 0.5], ["Ni", "1d", 0.5, 0.5, 0.5], ["Ni", "2e", 0, 0.5, 0.5], ["Ni", "2f", 0, 0.5, 0], ["Ni", "8r", 0.2475, 0.2475, 0.2523], ["Zn", "1c", 0.5, 0.5, 0]]}}, "values": {"formation_energy_eV_per_atom": -0.012, "energy_above_hull_meV_per_atom": 20, "cohesive_energy_eV_per_atom": 4.39, "band_gap_eV": 0.0, "states_at_fermi_level_per_eV_per_atom": 0.97, "unenhanced_sommerfeld_coefficient_mJ_per_K2_per_mol_of_atoms": 2.28, "density_g_per_cm3": 9.04, "volume_Å3_per_atom": 10.79, "magnetic_order": "ferrimagnetic", "kind_of_order_is_decided_in_this_method": true, "net_moment_μB_per_formula_unit": 5.57, "dimensions_of_bonding": 3, "is_polar": false, "nearest_neighbours_Å": {"Ni–Ni": 2.45, "Cr–Ni": 2.48, "Ni–Zn": 2.48}, "neighbours": {"Cr": "12 Ni (4 at 2.48 and 8 at 2.50 Å) [cuboctahedron]", "Ni1, Ni2 and Ni3": "12 Ni at 2.45 to 2.48 Å [cuboctahedron]", "Ni4": "2 Cr at 2.48 Å, 2 Zn at 2.48 Å and 8 Ni at 2.51 Å [cuboctahedron]", "Ni5": "10 Ni at 2.45 to 2.51 Å, 1 Cr at 2.50 Å and 1 Zn at 2.51 Å [cuboctahedron]", "Zn": "12 Ni (4 at 2.48 and 8 at 2.51 Å) [cuboctahedron]"}, "shortest_distances_of_other_pairs_Å": {"Cr–Zn": 3.5}, "lowest_mixture_of_other_formulas": [{"formula": "Ni", "share_of_atoms": 0.812}, {"formula": "NiZn", "space_group": "P4/mmm", "share_of_atoms": 0.125, "formation_energy_eV_per_atom": -0.254, "structure_is_from": "the Materials Project"}, {"formula": "Cr", "share_of_atoms": 0.062}], "energy_above_that_mixture_meV_per_atom": 20}, "run_times": {"relaxation_and_ground_state": ["The learned potential PET-OMat, first guess at the structure, which DFT may not use (16 atoms): 10 s on 4 vCPUs (AMD EPYC).", "r²SCAN single point, 5 runs (16 atoms): from 22 s (256 k-points, light settings) to 48 s (64 k-points, spin-polarised) on 4 vCPUs (Intel Xeon), summing to 3.2 min.", "r²SCAN single point, 4 runs (spin-polarised): from 29 s (16 atoms, 1,210 k-points) to 2.6 min (64 atoms, 64 k-points, light settings) on 16 vCPUs, summing to 5.0 min.", "r²SCAN relaxation, 2 runs (16 atoms, 216 k-points, spin-polarised): 18 s (5 steps) and 34 s (4 steps) on 16 vCPUs (Intel Xeon).", "r²SCAN single point, 7 runs (spin-polarised, light settings): from 26 s (32 atoms, 128 k-points) to 8.1 min (64 atoms, 64 k-points) on 16 vCPUs, summing to 15 min.", "r²SCAN single point with band energies (16 atoms, 1,210 k-points, bands at 144 k-points, spin-polarised): 3.0 min on 16 vCPUs (Intel Xeon).", "Together these used 6.6 vCPU-hours."]}}